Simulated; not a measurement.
{"formula": "Fr2TaPo3O12", "space_group": "R-3m", "property": "relaxed structure and formation energy", "method": {"name": "r²SCAN", "program": "our DFT code", "known_error": "On oxides and halides in our tests, it missed measured formation enthalpies by 0.07 eV per atom and volumes by 1% on average."}, "notes": ["A learned potential took the relaxation's first steps, and DFT finished it. No distortion of lower symmetry was looked for, except any that an order of spins or orbitals brings, so the crystal may be unstable against one.", "The values with spin–orbit coupling rest on a further run, with no atom moved. All the others leave it out. In our tests on six compounds, our DFT code and VASP differed by 0.01 eV per atom on average in the coupling's effect on the formation energy.", "The hull is built from a list of measured and predicted phases of these elements, in the same method. Most of those were relaxed by a learned potential and then loosely by DFT, which in a few left the potential's cell as it was.", "The density takes Po's mass number as 209.", "The states at the Fermi level are averaged over about 0.1 eV.", "A label such as O1 counts that element's sites, in the structure's order.", "Our list of phases has no other structure of this formula, so none was compared.", "Nearly all the compounds of Fr and Po from which the hull is built are copies of like elements' compounds, so a missing competing phase is likelier than usual.", "Polonium and francium have no stable isotopes, so this crystal is radioactive."], "caution": "Some of these results are doubtful; see the notes after them.", "values": {"formation_energy_eV_per_atom": -1.445, "energy_above_hull_meV_per_atom": 35, "band_gap_eV": 0.0, "states_at_fermi_level_per_eV_per_atom": 0.18, "unenhanced_sommerfeld_coefficient_mJ_per_K2_per_mol_of_atoms": 0.42, "density_g_per_cm3": 7.67, "volume_Å3_per_atom": 17.4, "magnetic_order": "none", "formation_energy_with_spin_orbit_eV_per_atom": -1.32, "band_gap_with_spin_orbit_eV": 0.0, "states_at_fermi_level_with_spin_orbit_per_eV_per_atom": 0.19, "dimensions_of_bonding": 3, "is_polar": false, "nearest_neighbours_Å": {"Ta–O": 1.98, "Po–O": 2.05, "Fr–O": 3.29}, "neighbours": {"Fr": "9 O (3 at 3.29, 3 at 3.31 and 3 at 3.70 Å) [9 more O at 3.90 to 3.95 Å]", "Ta": "6 O at 1.98 Å [TaO₆ octahedron]", "Po": "6 O (2 at 2.05 and 4 at 2.08 Å) [PoO₆ octahedron]", "O1": "1 Ta at 1.98 Å, 1 Po at 2.05 Å (Ta–O–Po 140°) and 1 Fr at 3.31 Å", "O2": "2 Po at 2.08 Å (135° apart) and 2 Fr at 3.29 and 3.70 Å"}, "shortest_distances_of_other_pairs_Å": {"Ta–Po": 3.79, "Po–Po": 3.83}, "lowest_mixture_of_other_formulas": [{"formula": "PoO2", "space_group": "Pbca", "share_of_atoms": 0.5, "formation_energy_eV_per_atom": -1.09, "structure_is_by_analogy": true}, {"formula": "Fr8Ta6O19", "space_group": "I4/m", "share_of_atoms": 0.306, "formation_energy_eV_per_atom": -2.728, "structure_is_by_analogy": true}, {"formula": "FrO2", "space_group": "I4/mmm", "share_of_atoms": 0.111, "formation_energy_eV_per_atom": -0.891, "structure_is_by_analogy": true}, {"formula": "O2", "space_group": "C2/m", "share_of_atoms": 0.083, "formation_energy_eV_per_atom": -0.028, "structure_is_from": "the Materials Project"}], "energy_above_that_mixture_meV_per_atom": 35}, "structure": {"cell": {"a": 7.667, "c": 18.453}, "sites": [["Fr", "6c", 0, 0, 0.3706], ["Ta", "3a", 0, 0, 0], ["Po", "9d", 0.5, 0, 0.5], ["O", "18h", 0.1235, 0.8765, 0.9401], ["O", "18h", 0.1306, 0.8694, 0.1937]], "relaxed_in": "r²SCAN", "before_relaxation": {"source": "a guess, made by putting other elements into another crystal's structure, with its cell estimated from like compounds, by learned potentials and a fit to DFT's volumes", "space_group": "R-3m", "cell": {"a": 7.65, "c": 18.586}, "sites": [["Fr", "6c", 0, 0, 0.3681], ["Ta", "3a", 0, 0, 0], ["Po", "9d", 0.5, 0, 0.5], ["O", "18h", 0.1234, 0.8766, 0.9396], ["O", "18h", 0.1332, 0.8668, 0.1962]]}}, "notes_on_the_results": {"notes": ["One compound that might be among its lowest competing phases, Fr₄(O₂)₉ (structure by analogy, space group P2_1/c, with 44 atoms in its primitive cell), went uncalculated, so the energy above the hull may be too low.", "Through its 6 O, Ta shares corners with 6 Po. Through its 6 O, Po shares corners with 2 Ta and 4 Po (Po–O–Po 135°). That count leaves out Fr.", "The formation energy is relative to bcc Fr (a calculated form, as the solid has never been made), bcc Ta, simple cubic Po and O₂ molecules.", "The PoO₂ in the mixture lies 73 meV per atom below a measured form, which is in space group Fm-3m (COD 1534201).", "The relaxed crystal is itself among the listed phases, one built by analogy with a form of Cs₂TaTe₃O₁₂.", "No lower state came from starting with parallel spins."]}, "run_times": {"relaxation_and_ground_state": ["The learned potential PET-MAD, first guess at the structure, which DFT may not use (18 atoms): 12 s on 4 vCPUs (Intel Xeon).", "Our DFT code, r²SCAN single point, 4 runs (18 atoms): from 7 s (4×4×4 k-mesh, light settings) to 44 s (4×4×4 k-mesh, spin-polarised, light settings) on 4 vCPUs, summing to 1.8 min.", "Our DFT code, r²SCAN single point (18 atoms, 7×7×7 k-mesh): 21 s on 16 vCPUs (Intel Xeon).", "Our DFT code, r²SCAN relaxation (18 atoms, 5×5×5 k-mesh, 8 steps): 69 s on 16 vCPUs (Intel Xeon).", "Our DFT code, r²SCAN single point with band energies (18 atoms, 175 k-points, bands at 101 k-points): 14 s on 16 vCPUs (AMD EPYC).", "Our DFT code, r²SCAN single point with density of states (18 atoms, 4×4×4 k-mesh, 8×8×8 k-mesh for the density of states): 9 s on 16 vCPUs (AMD EPYC).", "Our DFT code, r²SCAN+SOC single point with density of states (18 atoms, 4×4×4 k-mesh, 8×8×8 k-mesh for the density of states): 2.0 min on 16 vCPUs (AMD EPYC).", "Together these used 70 vCPU-minutes."]}}